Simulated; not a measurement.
{"formula": "MnPd3Ag2", "space_group": "Cmmm", "property": "relaxed structure and formation energy", "method": {"name": "r²SCAN", "program": "dft", "known_error": "On magnetic metals in our tests, it missed measured formation enthalpies by 0.08 eV per atom and volumes by 2% on average. Its competing phases and elements may have used any of our builds. Put on one zero, their energies agreed within 0.13 meV per atom in nine of ten, but about one magnetic run in fifty ended in another state."}, "notes": ["A learned potential took the relaxation's first steps, and DFT finished it. No distortion of lower symmetry was looked for, except any that an order of spins or orbitals brings, so the crystal may be unstable against one.", "The hull is built from a list of measured and predicted phases of these elements, in the same method. Most of those were relaxed by a learned potential and then loosely by DFT, which in a few left the potential's cell as it was.", "In our tests the cohesive energies of 22 transition metals missed by 0.4 eV per atom on average, and a compound carries its elements' errors in proportion.", "The states at the Fermi level are averaged over about 0.1 eV.", "A label such as Pd1 counts that element's sites, in the structure's order.", "The formation energy is relative to antiferromagnetic δ-Mn (lower in r²SCAN than its usual form), fcc Pd (ferromagnetic in r²SCAN, unlike the real metal; the moments lower that metal by about 10 meV per Pd atom) and fcc Ag.", "Our list of phases has no other structure of this formula, so none was compared.", "r²SCAN can give a metal moments that are too large, or that the real one lacks, and can choose the wrong order."], "values": {"formation_energy_eV_per_atom": -0.244, "energy_above_hull_meV_per_atom": 22, "cohesive_energy_eV_per_atom": 3.79, "band_gap_eV": 0.0, "states_at_fermi_level_per_eV_per_atom": 0.2, "unenhanced_sommerfeld_coefficient_mJ_per_K2_per_mol_of_atoms": 0.47, "density_g_per_cm3": 10.43, "volume_Å3_per_atom": 15.65, "magnetic_order": "antiferromagnetic", "kind_of_order_is_decided_in_this_method": true, "net_moment_μB_per_formula_unit": 0.0, "dimensions_of_bonding": 3, "is_polar": false, "nearest_neighbours_Å": {"Mn–Pd": 2.68, "Pd–Ag": 2.72}, "neighbours": {"Mn": "8 Pd (2 at 2.68, 4 at 2.69 and 2 at 2.71 Å), 2 Ag at 2.89 Å and 2 Mn at 2.95 Å [cuboctahedron]", "Pd1": "2 Mn at 2.71 Å, 6 Ag (2 at 2.73, 2 at 2.80 and 2 at 2.81 Å) and 4 Pd at 2.94 Å [cuboctahedron]", "Pd2": "3 Mn (1 at 2.68 and 2 at 2.69 Å), 5 Ag at 2.72 to 2.87 Å and 4 Pd (2 at 2.86 and 2 at 2.94 Å) [cuboctahedron]", "Ag1": "8 Pd (4 at 2.72 and 4 at 2.73 Å) and 4 Mn at 2.89 Å [cuboctahedron]", "Ag2": "8 Pd (4 at 2.80 and 4 at 2.87 Å) and 4 Ag at 2.92 Å [cuboctahedron]", "Ag3": "8 Pd (4 at 2.81 and 4 at 2.84 Å) and 4 Ag (2 at 2.90 and 2 at 2.92 Å) [cuboctahedron]"}, "lowest_mixture_of_other_formulas": [{"formula": "PdAg3", "space_group": "P4/mmm", "share_of_atoms": 0.444, "formation_energy_eV_per_atom": -0.075, "structure_is_by_analogy": true}, {"formula": "MnPd2", "space_group": "Pnma", "share_of_atoms": 0.333, "formation_energy_eV_per_atom": -0.454, "structure_is_from": "the Materials Project"}, {"formula": "MnPd3", "space_group": "I4/mmm", "share_of_atoms": 0.222, "formation_energy_eV_per_atom": -0.364, "structure_is_from": "the Materials Project"}], "energy_above_that_mixture_meV_per_atom": 22}, "structure": {"cell": {"a": 4.113, "b": 12.364, "c": 7.387}, "sites": [["Mn", "4i", 0, 0.1645, 0], ["Pd", "4k", 0, 0, 0.2431], ["Pd", "8n", 0, 0.3302, 0.2348], ["Ag", "2b", 0.5, 0, 0], ["Ag", "2c", 0.5, 0, 0.5], ["Ag", "4j", 0, 0.1674, 0.5]], "relaxed_in": "r²SCAN", "before_relaxation": {"source": "a calculated one from the Alexandria database", "space_group": "Cmmm", "cell": {"a": 4.13, "b": 12.359, "c": 7.552}, "sites": [["Mn", "4i", 0, 0.1617, 0], ["Pd", "4k", 0, 0, 0.2436], ["Pd", "8n", 0, 0.3292, 0.2317], ["Ag", "2b", 0.5, 0, 0], ["Ag", "2c", 0.5, 0, 0.5], ["Ag", "4j", 0, 0.1678, 0.5]]}}, "notes_on_the_results": {"notes": ["Its electrons could fill whole bands, but these overlap the next by at least 0.76 eV."]}, "run_times": {"relaxation_and_ground_state": ["The learned potential PET-OMat, first guess at the structure, which DFT may not use (12 atoms): 10 s on 4 vCPUs (AMD EPYC).", "r²SCAN single point (12 atoms, 48 k-points, spin-polarised): 23 s on 4 vCPUs (Intel Xeon).", "r²SCAN single point, 16 runs (spin-polarised): from 12 s (12 atoms, 320 k-points, light settings) to 53 s (24 atoms, 120 k-points, light settings) on 16 vCPUs, summing to 7.9 min.", "r²SCAN relaxation, 4 runs (spin-polarised): from 16 s (12 atoms, 225 k-points, 6 steps) to 95 s (24 atoms, 240 k-points, 5 steps) on 16 vCPUs, summing to 3.9 min.", "r²SCAN single point with band energies (24 atoms, 240 k-points, bands at 119 k-points, spin-polarised): 2.1 min on 16 vCPUs (Intel Xeon).", "Together these used 3.7 vCPU-hours."]}}